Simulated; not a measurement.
{"formula": "HoNbO4", "space_group": "C2/c", "property": "lattice thermal conductivity", "of": {"temperature_K": 300}, "method": {"name": "the phonons' Boltzmann equation with three-phonon, four-phonon and isotope scattering, and wave-like tunnelling between branches, on forces from r²SCAN", "program": "Our DFT code, phono3py 4.13 and FourPhonon 1.3, with our own scripts for the force constants", "known_error": "In our test of r²SCAN near 300 K on 44 crystals that are bonded in three dimensions, it lay typically 13% above single crystals' measured values and 50% above polycrystals', and one in ten was off by a factor of 2."}, "notes": ["The crystal is taken as perfectly ordered, and any mixing of its elements on one kind of site, as in a solid solution, would usually lower the conductivity, and greatly if their masses differ widely.", "The conductivity is a mean over directions, for the perfect lattice as it is at 0 K, whether or not that survives to this temperature.", "The force constants were fitted to the forces in 118 randomly displaced supercells, with Born charges found by perturbation theory in our DFT code with r²SCAN.", "The strongest bonds set the cubic forces' share, which says little of a loosely held atom.", "The carriers' medians are weighted by the heat that each mode carries, and that of the free path needn't be the product of the other two. These medians follow whichever modes still carry the heat, so more scattering can raise them.", "Branches are counted from the lowest at each wavevector.", "The phonons' mesh has 770 wavevectors, and a listed mode's share of the heat is that of all its equivalent wavevectors together. The modes nearest Γ also stand for the longer waves that the mesh misses, so their shares, and those of the lowest frequencies, depend on the mesh.", "Tunnelling between branches is in the conductivity, and is left out of the shares of the heat and of the medians.", "The 4f levels of Ho, which scatter phonons and hold heat in a real crystal, are left out.", "An element's sites are numbered in the order in which the structure lists them.", "Wavevectors q are in the reciprocal axes of the conventional cell. After ≡ comes the shortest equivalent one.", "Our tests of these vibrations against measurement had no crystal with a partly filled 4f shell in the core.", "The remaining notes are on the crystal's structure and ground state.", "Ho is calculated as trivalent, with its 4f electrons held in the core, so their moment and levels are left out. Its PAW file is pslibrary's, regenerated with an added f projector that was set by agreement with VASP.", "The gap in r²SCAN is usually too narrow, but the 4f levels that are left out, above all Pr's and Tb's, can really lie inside a wide gap, and make the real one narrower still."], "values": {"conductivity_W_per_m_K": 5.0, "conductivity_by_axis_W_per_m_K": {"a": 5.5, "b": 4.2, "c": 5.5}, "isotopically_pure_conductivity_W_per_m_K": 5.0, "conductivity_in_100_nm_grains_W_per_m_K": 3.8, "conductivity_by_axis_within_one_100_nm_grain_W_per_m_K": {"a": 4.0, "b": 3.1, "c": 4.3}, "frequency_below_which_heat_is_carried_in_100_nm_grains_cm-1": {"50%": 86, "90%": 363}, "percent_of_heat_by_the_lowest_three_branches_in_100_nm_grains": 62, "lattice_thermal_diffusivity_mm2_per_s": 1.9, "isochoric_heat_capacity_MJ_per_m3_K": 2.6, "heat_carriers": {"median_free_path_nm": 20, "median_speed_km_per_s": 2.9, "median_lifetime_ps": 5.8, "percent_of_heat_capacity_that_carries_half_the_heat": 1.1}, "frequency_below_which_heat_is_carried_cm-1": {"50%": 69, "90%": 296}, "percent_of_heat_by_frequency_cm-1": {"0 to 50": 31, "50 to 100": 37, "100 to 150": 11, "150 to 200": 6, "200 to 250": 3, "250 to 300": 2, "300 to 350": 2, "350 to 400": 2, "400 to 450": 2, "over 450": 4}, "percent_of_heat_by_branch": {"1": 17, "2": 30, "3": 25, "4": 2, "5": 2, "6": 3, "7 to 36": 21}, "modes_that_carry_the_most_heat": [{"branch": 3, "at": "q = (1/7, 0, 0)", "equivalent_wavevectors": 2, "frequency_cm-1": 57, "speed_km_per_s": 6.2, "lifetime_ps": 26, "percent_of_heat": 3.1}, {"branch": 3, "at": "q = (0, 1/5, 0)", "equivalent_wavevectors": 2, "frequency_cm-1": 35, "speed_km_per_s": 5.7, "lifetime_ps": 36, "percent_of_heat": 2.8}, {"branch": 3, "at": "q = (0, 0, 1/11)", "equivalent_wavevectors": 2, "frequency_cm-1": 49, "speed_km_per_s": 6.0, "lifetime_ps": 23, "percent_of_heat": 2.7}, {"branch": 2, "at": "q = (1/7, 0, −1/11)", "equivalent_wavevectors": 2, "frequency_cm-1": 27, "speed_km_per_s": 3.8, "lifetime_ps": 66, "percent_of_heat": 2.7}, {"branch": 3, "at": "q = (1/7, 1/5, 0)", "equivalent_wavevectors": 4, "frequency_cm-1": 63, "speed_km_per_s": 5.7, "lifetime_ps": 13, "percent_of_heat": 2.1}, {"branch": 2, "at": "q = (0, 0, 1/11)", "equivalent_wavevectors": 2, "frequency_cm-1": 26, "speed_km_per_s": 3.8, "lifetime_ps": 43, "percent_of_heat": 2.0}, {"branch": 2, "at": "q = (1/7, 1/5, −1/11)", "equivalent_wavevectors": 4, "frequency_cm-1": 31, "speed_km_per_s": 3.5, "lifetime_ps": 33, "percent_of_heat": 2.0}, {"branch": 2, "at": "q = (1/7, 1/5, 0)", "equivalent_wavevectors": 4, "frequency_cm-1": 37, "speed_km_per_s": 3.5, "lifetime_ps": 29, "percent_of_heat": 1.8}], "heat_capacity_weighted_anharmonic_linewidth_percent_of_frequency": 2.4, "cubic_forces_at_classical_thermal_displacements_percent_of_harmonic": 14, "four_phonon_percent_of_heat_carrying_phonons_scattering": 8, "tunnelling_percent_of_conductivity": 8}, "structure": {"cell": {"a": 7.057, "b": 10.915, "c": 5.078, "beta": 131.96}, "sites": [["Ho", "4e", 0, 0.1283, 0.25], ["Nb", "4e", 0, 0.6088, 0.25], ["O", "8f", 0.162, 0.2888, 0.662], ["O", "8f", 0.2484, 0.4677, 0.2034]], "relaxed_in": "r²SCAN", "starting_structure": "a calculated one from the Materials Project"}, "ground_state": {"method": "r²SCAN", "program": "our DFT code", "energy_above_hull_meV_per_atom": 0, "magnetic_order_without_4f_moments": "none"}, "notes_on_the_results": {"notes": ["The conductivity would be 8% higher without four-phonon scattering, and 1% lower in the relaxation-time approximation.", "Our own correction for the longest sound waves, which phono3py's mesh samples poorly, gives 12% of the conductivity.", "The grains' walls are taken to scatter every phonon. The conductivity in grains includes 0.39 W/(m K) of tunnelling, which was calculated again with the walls' scattering added to the modes' widths. The values by axis within one grain include tunnelling.", "Tunnelling isn't calculated again for the mean values without four-phonon scattering and with one isotope of each element, but is held at 0.39 W/(m K).", "By the fitted force constants, the lowest optical mode at Γ is 118 cm⁻¹, moving the atoms mostly along a, with 83% of its kinetic energy on Ho and 15% on Nb; and the lowest mode of the waves that double the cell, at the zone-boundary point q = (1, 0, 0) ≡ (0, 1, 0), is 65 cm⁻¹, with 44% of its kinetic energy on Ho, 33% on Nb and 23% on O (19% on O2). A mode can be low because its atoms are heavy, so these shares needn't show which atom is held most loosely.", "A separate calculation of its harmonic spectrum, by frozen waves, found no imaginary mode at its own wavevectors."]}, "run_times": {"this_property": ["Drawing of randomly displaced supercells: 1 s on 4 vCPUs (Intel Xeon).", "Our DFT code, r²SCAN single point, 108 runs: from 10 s (36 atoms, 4 k-points) to 35 s (60 atoms, 6 k-points) on 4 vCPUs (AMD EPYC), summing to 39 min.", "Our DFT code, r²SCAN single point, 14 runs (60 atoms): from 10 s (2×2×2 k-mesh) to 18 s (12 k-points) on 16 vCPUs, summing to 3.2 min.", "Our DFT code, r²SCAN DFPT permittivity and Born charges with their ground state (12 atoms, 75 k-points, 144-point k-mesh for the field's response in a reduced basis, 672-point k-mesh for the sum of the electric susceptibility): 2.8 min on 16 vCPUs (Intel Xeon).", "phono3py and FourPhonon, phonon Boltzmann transport with three-phonon scattering and randomly sampled four-phonon processes, after a fit of force constants to given forces (12 atoms, 770 three-phonon q-points): 7.9 min on 16 vCPUs (AMD EPYC).", "Together these used 6.3 vCPU-hours."]}}